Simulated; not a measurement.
{"formula": "La2Ni4InSn3", "space_group": "P-4m2", "property": "relaxed structure and formation energy", "method": {"name": "r²SCAN", "program": "dft", "known_error": "On alloys and other crystals with few anions or none in our tests, it missed measured formation enthalpies by 0.05 eV per atom and volumes by 1.5% on average. Its competing phases and elements may have used any of our builds. Put on one zero, their energies agreed within 0.13 meV per atom in nine of ten, but about one magnetic run in fifty ended in another state."}, "notes": ["A learned potential took the relaxation's first steps, and DFT finished it. No distortion of lower symmetry was looked for, except any that an order of spins or orbitals brings, so the crystal may be unstable against one.", "The values with spin–orbit coupling rest on a further run, with no atom moved. All the others leave it out.", "The hull is built from a list of measured and predicted phases of these elements, in the same method. Most of those were relaxed by a learned potential and then loosely by DFT, which in a few left the potential's cell as it was.", "In our tests the cohesive energies of 22 transition metals missed by 0.4 eV per atom on average, and a compound carries its elements' errors in proportion.", "The states at the Fermi level are averaged over about 0.1 eV.", "A label such as Ni1 counts that element's sites, in the structure's order.", "Our list of phases has no other structure of this formula, so none was compared.", "r²SCAN puts grey tin, the reference for Sn, about 0.1 eV per atom too far below white tin, the metal (against the real difference in Mehl et al., arXiv:2010.07168). So a metal's formation energy can be about 0.1 eV too high for each Sn atom, as our fit to measured intermetallics also finds, with a wide scatter. That changes its energy above the hull only where elemental Sn is a competing phase."], "values": {"formation_energy_eV_per_atom": -0.545, "energy_above_hull_meV_per_atom": 0, "cohesive_energy_eV_per_atom": 4.41, "band_gap_eV": 0.0, "states_at_fermi_level_per_eV_per_atom": 0.7, "unenhanced_sommerfeld_coefficient_mJ_per_K2_per_mol_of_atoms": 1.65, "density_g_per_cm3": 8.03, "volume_Å3_per_atom": 20.34, "magnetic_order": "none", "formation_energy_with_spin_orbit_eV_per_atom": -0.547, "band_gap_with_spin_orbit_eV": 0.0, "states_at_fermi_level_with_spin_orbit_per_eV_per_atom": 0.7, "dimensions_of_bonding": 3, "is_polar": false, "nearest_neighbours_Å": {"Ni–Sn": 2.51, "Ni–In": 2.6, "La–Ni": 3.31}, "neighbours": {"La": "8 Ni (4 at 3.31 and 4 at 3.42 Å), 6 Sn (4 at 3.37 and 2 at 3.47 Å) and 2 In at 3.47 Å [1 more Sn at 3.71 Å]", "Ni1 and Ni2": "4 Sn at 2.56 Å, 4 Ni at 3.15 Å and 4 La at 3.31 Å", "Ni3": "3 Sn (1 at 2.51 and 2 at 2.60 Å), 2 In at 2.60 Å and 4 La at 3.42 Å", "In": "4 Ni at 2.60 Å, 4 Sn at 3.15 Å and 4 La at 3.47 Å [distorted cuboctahedron]", "Sn1": "4 Ni at 2.60 Å, 4 In at 3.15 Å and 4 La at 3.47 Å [distorted cuboctahedron]", "Sn2": "5 Ni (1 at 2.51 and 4 at 2.56 Å) and 4 La at 3.37 Å [1 more La at 3.71 Å]"}, "lowest_mixture_of_other_formulas": [{"formula": "LaNi2Sn2", "space_group": "P2_1/m", "share_of_atoms": 0.75, "formation_energy_eV_per_atom": -0.578, "structure_is_from": "OQMD"}, {"formula": "LaNi2In2", "space_group": "C2/m", "share_of_atoms": 0.25, "formation_energy_eV_per_atom": -0.449, "structure_is_from": "Alexandria"}], "energy_above_that_mixture_meV_per_atom": 0}, "structure": {"cell": {"a": 4.46, "c": 10.227}, "sites": [["La", "2g", 0, 0.5, 0.2394], ["Ni", "1a", 0, 0, 0], ["Ni", "1b", 0.5, 0.5, 0], ["Ni", "2g", 0, 0.5, 0.6311], ["In", "1c", 0.5, 0.5, 0.5], ["Sn", "1d", 0, 0, 0.5], ["Sn", "2g", 0, 0.5, 0.877]], "relaxed_in": "r²SCAN", "before_relaxation": {"source": "a calculated one from the Alexandria database", "space_group": "P-4m2", "cell": {"a": 4.478, "c": 10.341}, "sites": [["La", "2g", 0, 0.5, 0.2391], ["Ni", "1a", 0, 0, 0], ["Ni", "1b", 0.5, 0.5, 0], ["Ni", "2g", 0, 0.5, 0.6328], ["In", "1c", 0.5, 0.5, 0.5], ["Sn", "1d", 0, 0, 0.5], ["Sn", "2g", 0, 0.5, 0.8769]]}}, "notes_on_the_results": {"notes": ["The formation energy is relative to double hcp La, ferromagnetic fcc Ni, tetragonal In and grey Sn.", "No lower state came from starting with parallel or opposed spins."]}, "run_times": {"relaxation_and_ground_state": ["The learned potential PET-OMat, first guess at the structure, which DFT may not use (10 atoms): 8 s on 4 vCPUs (Intel Xeon).", "r²SCAN single point, 9 runs (10 atoms): from 13 s (192 k-points, light settings) to 36 s (192 k-points, spin-polarised, light settings) on 4 vCPUs (AMD EPYC), summing to 3.4 min.", "r²SCAN single point, 3 runs (20 atoms, spin-polarised, light settings): from 25 s (98 k-points) to 72 s (128 k-points) on 16 vCPUs (AMD EPYC), summing to 2.1 min.", "r²SCAN relaxation (10 atoms, 196 k-points, 5 steps): 16 s on 16 vCPUs (AMD EPYC).", "r²SCAN single point with band energies (10 atoms, 256 k-points, bands at 115 k-points): 15 s on 16 vCPUs (AMD EPYC).", "r²SCAN single point with density of states (10 atoms, 147 k-points, 1,176-point k-mesh for the density of states): 14 s on 16 vCPUs (AMD EPYC).", "r²SCAN+SOC single point with density of states (10 atoms, 147 k-points, 1,176-point k-mesh for the density of states): 51 s on 16 vCPUs (AMD EPYC).", "Together these used 73 vCPU-minutes."]}}